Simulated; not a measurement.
{"formula": "CrN", "space_group": "I4_1md", "property": "altermagnetism and spin splitting", "method": {"name": "r²SCAN", "program": "dft", "known_error": "Its classing of a given order agreed with a second analysis for all 137 antiferromagnets in our tests, so it is as sure as the calculated order and structure."}, "notes": ["The remaining notes are on the crystal's structure and ground state.", "r²SCAN can give a metal moments that are too large, or that the real one lacks, and can choose the wrong order."], "caution": "The crystal's structure or ground state is in some doubt; see the notes after the results.", "values": {"is_altermagnet": false, "largest_spin_moment_within_a_sphere_μB": 1.46, "best_other_order_less_best_altermagnet_meV_per_magnetic_atom": -46}, "measured": ["Measured on CrN (NaCl type): ordered moment 2.4 μB (for Cr, low temperature, neutron diffraction).", "Measured on CrN (phase not stated): ordered moment 2.4 μB (for Cr, 77 K).", "Measured on CrN (orthorhombic antiferromagnetic, Pnma): ordered moment 2.36 μB (for Cr, neutron diffraction)."], "structure": {"cell": {"a": 2.665, "c": 9.294}, "sites": [["Cr", "4a", 0, 0, 0], ["N", "4a", 0, 0, 0.4164]], "relaxed_in": "r²SCAN", "starting_structure": "a calculated one from the Alexandria database"}, "ground_state": {"method": "r²SCAN", "program": "dft", "energy_above_hull_meV_per_atom": 360, "magnetic_order": "antiferromagnetic"}, "notes_on_the_results": {"notes": ["In the calculated order, spins are opposed in 5/8 of the Cr–Cr pairs at 2.67 Å and in half at 3.78 Å. The real crystal's pattern can be another.", "It isn't an altermagnet, since a translation takes one spin's atoms to the other's, which makes the two spins' bands the same at every k-point. Of the orders that were searched, the best altermagnet lies 46 meV per Cr higher. That compares the best order of each sort on the structure and k-points of the search's rougher runs, and so leaves out what each gains by relaxing.", "The remaining notes are on the crystal's structure and ground state.", "The crystal lies 360 meV per atom above another structure of this formula, a measured one (COD 9016422) in space group Fm-3m.", "In its magnetic order, a distortion strains the crystal by up to 1.1% and shifts atoms by up to 0.04 Å, which is averaged out in the structure that is given."]}}